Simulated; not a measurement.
{"formula": "Mn3In2Cl8", "space_group": "C2/m", "property": "Bader charges", "method": {"name": "r²SCAN+U+rVV10 (U = 1.7 eV on Mn), with Bader's analysis of the density", "program": "our DFT code", "known_error": "In our tests on over 100 crystals, our DFT code's and VASP's mean charges of an element differed by 0.01 e in the median, and by about 0.3 e at most, in perchlorates, where our DFT code's match a calculation with all the electrons."}, "notes": ["A Bader charge is not an oxidation state: in a salt it's usually smaller, and in an alloy it also counts how the atoms share the space.", "Our own script averages the atoms' charges, and gives any maximum of the density on a bond between two like atoms of a non-metal or metalloid to those atoms.", "The remaining notes are on the crystal's structure and ground state.", "In our tests on five chlorides and bromides, the gap in r²SCAN with a U was up to 1.5 eV too narrow.", "r²SCAN+U+rVV10 can choose the wrong magnetic order, or give one to a crystal that really has none."], "structure": {"cell": {"a": 15.397, "b": 7.456, "c": 6.481, "beta": 107.14}, "sites": [["Mn", "2a", 0, 0, 0], ["Mn", "4h", 0, 0.2587, 0.5], ["In", "4i", 0.2745, 0, 0.8404], ["Cl", "4i", 0.0953, 0, 0.3982], ["Cl", "4i", 0.3955, 0, 0.5558], ["Cl", "8j", 0.0935, 0.2376, 0.8908]], "relaxed_in": "r²SCAN+U+rVV10 (U = 1.7 eV on Mn)", "starting_structure": "a calculated one from the Alexandria database"}, "values": {"mean_charges_e": {"Mn": 1.46, "In": 0.82, "Cl": -0.75}, "mean_basin_volumes_Å3": {"Mn": 11.3, "In": 32.8, "Cl": 30.4}}, "ground_state": {"method": "r²SCAN+U+rVV10", "program": "our DFT code", "energy_above_hull_meV_per_atom": 38, "magnetic_order": "antiferromagnetic"}, "notes_on_the_results": {"notes": ["The basins leave out 4% of the cell, where the density is under 0.001 electrons per bohr³."]}, "run_times": {"this_property": ["Our DFT code, r²SCAN+U+rVV10 single point with Bader charges (26 atoms, 64 k-points, spin-polarised): 57 s on 16 vCPUs (AMD EPYC)."]}}